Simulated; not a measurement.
{"series": "Exchange of hfac in Pd(hfac)2 with a co-reactant, in the gas", "what_changes": "the co-reactant", "about": "These values are gathered from the members' own records, and the series may have further members that aren't given here. A pair of members is compared in the methods that have both. The methods disagree on it if two put it in opposite orders, each by more than any stated margin, and it's otherwise too close to tell if one is within that margin. Signs are counted likewise. A percentage is null where the mean size is within the margin. Agreement between methods doesn't show that they're right.", "quantities": [{"quantity": "the reaction's enthalpy at 298 K, in kJ/mol", "methods_and_checks": ["Single points, in Gaussian bases, on PBE0-D3(BJ) structures, with shared vibrational and spin–orbit terms. CCSD(T) is in a triple-zeta basis, with MP2's correction to quadruple zeta. A member may never have been made. The check that follows covers only the members that are marked as within it. On 30 measured exchange enthalpies (nearly all the mean, per ligand, of replacing all of a centre's halides, methyls or hydrides with HF or water), ωB97M-V is off by a mean of 5 kJ/mol (11%), and passes the marks that were set beforehand."], "members": [{"member": "H2, which leaves H on the centre and gives H–hfac", "ωB97M-V": 133.8, "PBE0-D3(BJ)": 138.6, "r²SCAN-D4": 168.4, "ωB97M(2)": 156.9}, {"member": "HF, which leaves F on the centre and gives H–hfac", "ωB97M-V": 169.5, "PBE0-D3(BJ)": 173.2, "r²SCAN-D4": 181.4, "ωB97M(2)": 188.0}, {"member": "NH3, which leaves NH2 on the centre and gives H–hfac", "ωB97M-V": 165.0, "PBE0-D3(BJ)": 163.2, "r²SCAN-D4": 176.8, "ωB97M(2)": 176.1}, {"member": "H2O, which leaves OH on the centre and gives H–hfac", "ωB97M-V": 180.4, "PBE0-D3(BJ)": 182.0, "r²SCAN-D4": 192.9, "ωB97M(2)": 195.3}], "agreement": {"margin": 4.0, "all methods": {"on_each_member's_sign": {"agree": 4, "disagree": 0}, "on_each_pair's_order": {"agree": 6, "disagree": 0}}, "PBE0-D3(BJ) against ωB97M-V": {"on_each_member's_sign": {"agree": 4, "disagree": 0}, "on_each_pair's_order": {"agree": 6, "disagree": 0}, "mean_difference": 2.07, "mean_absolute_difference_as_percent_of_the_mean_size": 1.8, "mean_absolute_difference_in_changes_between_members_as_percent_of_their_mean_size": 15.2}, "r²SCAN-D4 against ωB97M-V": {"on_each_member's_sign": {"agree": 4, "disagree": 0}, "on_each_pair's_order": {"agree": 6, "disagree": 0}, "mean_difference": 17.7, "mean_absolute_difference_as_percent_of_the_mean_size": 10.9, "mean_absolute_difference_in_changes_between_members_as_percent_of_their_mean_size": 47.8}, "ωB97M(2) against ωB97M-V": {"on_each_member's_sign": {"agree": 4, "disagree": 0}, "on_each_pair's_order": {"agree": 6, "disagree": 0}, "mean_difference": 16.9, "mean_absolute_difference_as_percent_of_the_mean_size": 10.4, "mean_absolute_difference_in_changes_between_members_as_percent_of_their_mean_size": 27.4}}}, {"quantity": "the saddle point's enthalpy over the separate reactants at 298 K, in kJ/mol", "methods_and_checks": ["Single points, in Gaussian bases, on PBE0-D3(BJ) structures, with shared vibrational and spin–orbit terms. CCSD(T) is in a triple-zeta basis, with MP2's correction to quadruple zeta. A member may never have been made. The check that follows covers only the members that are marked as within it. A check on 9 measured activation energies (of β-hydride elimination from alkyls of B, Al and Ga, and of the decay of SiH4, Si2H6 and GeH4) missed its marks, as only 5 gave a saddle in PBE0. With ωB97M-V added for such saddles, 9 of the same cases give one, and ωB97M-V is off by a mean of 10 kJ/mol (6.3%), and most on Si2H6, whose saddle lies under its products. Its changes between like molecules are 83% off, and too few are clear for a verdict. Any complex of the two reactants isn't calculated here. Where a Lewis acid meets a base such as NH3 or H2O, the barrier from their complex can be higher by 100 kJ/mol or more."], "members": [{"member": "H2, which leaves H on the centre and gives H–hfac", "note": "PBE0-D3(BJ) gave no saddle here that could be followed down to both sides, so for this barrier the structures and vibrations of the saddle and the reactants are ωB97M-V's. In enthalpy the saddle lies below the separate products, so parting those takes more than this barrier. Oxidative addition followed by reductive elimination, a common path on a centre with d electrons to spare, wasn't searched.", "ωB97M-V": 95.8, "PBE0-D3(BJ)": 82.8, "r²SCAN-D4": 89.5, "ωB97M(2)": 101.0}, {"member": "HF, which leaves F on the centre and gives H–hfac", "note": "In enthalpy the saddle lies below the separate products, so parting those takes more than this barrier.", "ωB97M-V": 63.9, "PBE0-D3(BJ)": 67.5, "r²SCAN-D4": 61.7, "ωB97M(2)": 73.9}], "agreement": {"margin": 4.0, "all methods": {"on_each_member's_sign": {"agree": 2, "disagree": 0}, "on_each_pair's_order": {"agree": 1, "disagree": 0}}, "PBE0-D3(BJ) against ωB97M-V": {"on_each_member's_sign": {"agree": 2, "disagree": 0}, "on_each_pair's_order": {"agree": 1, "disagree": 0}, "mean_difference": -4.7, "mean_absolute_difference_as_percent_of_the_mean_size": 10.4, "mean_absolute_difference_in_changes_between_members_as_percent_of_their_mean_size": 52.0}, "r²SCAN-D4 against ωB97M-V": {"on_each_member's_sign": {"agree": 2, "disagree": 0}, "on_each_pair's_order": {"agree": 1, "disagree": 0}, "mean_difference": -4.25, "mean_absolute_difference_as_percent_of_the_mean_size": 5.3, "mean_absolute_difference_in_changes_between_members_as_percent_of_their_mean_size": 12.9}, "ωB97M(2) against ωB97M-V": {"on_each_member's_sign": {"agree": 2, "disagree": 0}, "on_each_pair's_order": {"agree": 1, "disagree": 0}, "mean_difference": 7.6, "mean_absolute_difference_as_percent_of_the_mean_size": 9.5, "mean_absolute_difference_in_changes_between_members_as_percent_of_their_mean_size": 15.0}}}]}